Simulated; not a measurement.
{"step": "SiCH3* → CH3* + Si*", "face": "tetragonal MoSi₂(112)", "about": "Part of a network of reactions for the thermal atomic layer deposition of MoSi2 on itself. The slab was cut from the crystal at rev-vdW-DF2's lattice (a = 3.215, c = 7.867 Å), and is 8.3 Å thick, with its lowest 57% of atoms held and Si outermost. In rev-vdW-DF2 it had the lowest surface energy of 19 endings of 9 low-index faces that aren't polar, each in its smallest cell, at chemical potentials midway between those of the film's equilibria with its two neighbouring solids. In rev-vdW-DF2's tests of this slab with Cl, CO and an adatom, a finer k-mesh than the energies' moved an energy of adsorption by up to 0.02 eV (1.8%), a wider cell (where the site was the same) by 0.03 eV (2.3%), and more held layers by 0.09 eV (7.4%), where the percentages are of those energies' mean size. Its outer atoms shift off their symmetric places, in patterns that lie within 0.02 eV a cell of one another. The film is taken to be this form of the crystal, though it may grow in another, or be amorphous.", "method": "Plane-wave PAW DFT in our DFT code. rev-vdW-DF2 made the structures and vibrations, from starts that learned potentials proposed, and r²SCAN+rVV10, optB88-vdW and RPBE are single points on those structures. optB88-vdW is close kin to rev-vdW-DF2, so their agreement shows little, and RPBE has no dispersion, so it binds large fragments too weakly. A star marks what is adsorbed. Each fragment is alone in its cell on a clean face, where a film that grows is crowded and rough. Energies are electronic, with no zero-point energy unless they say so. The slab is Mo24Si60, with its lowest 48 atoms held, in a cell of 1.24 nm² by 25 Å, with a dipole correction. Its k-mesh is 2×2 shifted for structures and 3×3 for energies, which are extrapolated from a Gaussian smearing of 0.2 eV. Each energy had a search for lower electronic states. rev-vdW-DF2's also tested for a magnet, and the other methods have spin only where it found one. Wavenumbers are with the slab held still, so by the reduced mass the stretch of a bond to one of its atoms is too low, by up to about half where that atom is much the lighter. Reactants and products are each at their lowest found, and apart, from runs that aren't among those timed here. Atoms count as bonded within 1.22 times the sum of their covalent radii plus 0.1 Å, and hollows of different stacking aren't told apart.", "search": "The learned potential PET-MAD began 18 scans and 40 guesses with the bonds half made, and refined the lowest, which it also tried at 24 other places. Another learned potential climbed from 32 copies of the lowest tops. DFT tried 2 of the lowest paths, and a lower one may exist. Moves between sites and conformers are taken to be faster than the step. One calculator jumped between all these structures, which is the likely cause of any warning on its trajectory's energy.", "known_errors": ["Against 15 barriers of small molecules on Ru, Rh, Ir and NiAl, derived from measurements (three are those of functionals that match molecular beams, one of them RPBE), the mean absolute error was 0.41 eV (46% of the mean size) in rev-vdW-DF2, 0.50 (55%) in r²SCAN+rVV10, 0.35 (39%) in optB88-vdW and 0.16 (18%) in RPBE. On average rev-vdW-DF2 put the 7 from the gas 0.56 eV (77%) too low, the 5 splittings on the surface 0.29 eV (31%) too low and the 3 recombinations 0.28 eV (22%) too high. In rev-vdW-DF2, 29 differences between them of over 0.2 eV (0.87 on average) were 58% off, and 86% had the right sign. So rev-vdW-DF2 missed our pass mark (0.2 eV and 25%, with differences under 50% off and 85% right in sign). RPBE met it. Trends between faces are barely tested. No measured case had a halogen, a precursor or a large ligand, or was on Mo or a silicide.", "A random 162 steps were searched again on PET-MAD alone, about three times as hard and from another seed. In rev-vdW-DF2 its top was over 0.1 eV lower (about 14% of a typical barrier) in 24, and that much higher in 11. Only 10 of the lower ones were converged saddles that lead to the products, and those were at most 0.5 eV lower.", "As a test of the program alone, VASP made r²SCAN+rVV10 single points on the same structures for 1099 steps of smaller fragments without spin. Its barriers differed from our DFT code's by a mean 0.004 eV (0.6% of their mean size), and by at most 0.03."], "outcome": "The top is a saddle that was converged on DFT's forces, with a negative curvature along its mode. DFT relaxations from its two sides gave the structures before and after it. Those could stop at 0.05 eV/Å, so either may be a shelf and no true minimum.", "top_above_the_reactants_eV": {"rev-vdW-DF2": 1.03, "r²SCAN+rVV10": 1.13, "optB88-vdW": 1.04, "RPBE": 1.05, "range": "0.10 eV, 9% of their mean size (0.10 eV without RPBE)"}, "reaction_energy_eV": {"rev-vdW-DF2": -0.4, "r²SCAN+rVV10": -0.34, "optB88-vdW": -0.42, "RPBE": -0.43, "range": "0.09 eV, 23% of their mean size (0.08 eV without RPBE)", "signs": "agree"}, "rates": {"about": "By transition-state theory, at kT/h over the highest in free energy of the top and the two sides, with no tunnelling, diffusion or count of equivalent paths. Where two fragments meet, a constant is per site, and is to be multiplied by both coverages. The adsorbate's atoms vibrate harmonically on a rigid slab, with imaginary modes and those under 50 cm⁻¹ raised to that, which understates the entropy of what is loosely bound.", "°C": [200, 300, 400], "forward": {"rev-vdW-DF2_zero_point_change_to_the_top_eV": -0.05, "rev-vdW-DF2_prefactor_over_the_top_at_300_°C_per_s": "4.4e+12", "log10_rate_constant_per_s": {"rev-vdW-DF2": [2.2, 4.1, 5.4], "r²SCAN+rVV10": [1.1, 3.1, 4.6], "optB88-vdW": [2.1, 4.0, 5.3], "RPBE": [2.0, 3.9, 5.2], "range": [1.1, 1.0, 0.8], "range_without_RPBE": [1.1, 1.0, 0.8]}}, "backward": {"rev-vdW-DF2_zero_point_change_to_the_top_eV": -0.03, "rev-vdW-DF2_prefactor_over_the_top_at_300_°C_per_s": "3.5e+12", "log10_rate_constant_per_s": {"rev-vdW-DF2": [-2.3, 0.3, 2.2], "r²SCAN+rVV10": [-2.8, -0.1, 1.8], "optB88-vdW": [-2.7, 0.0, 1.9], "RPBE": [-2.9, -0.2, 1.7], "range": [0.6, 0.5, 0.5], "range_without_RPBE": [0.5, 0.4, 0.4]}}}, "in_rev-vdW-DF2": {"apart": {"SiCH3*": "Si to 1 Mo and 4 Si", "CH3*": "C to 1 Si", "Si*": "Si to 1 Mo and 4 Si"}, "along_the_path": {"before": {"eV_against_the_top_on_the_structures_mesh": -1.04, "parting_C1–Si5_Å": 1.89, "bonded": "Si to 1 Mo and 4 Si"}, "top": {"eV_against_the_top_on_the_structures_mesh": 0.0, "parting_C1–Si5_Å": 2.12, "bonded": "C to 1 Si; Si to 1 Mo and 4 Si"}, "after": {"eV_against_the_top_on_the_structures_mesh": -1.38, "parting_C1–Si5_Å": 3.44, "bonded": "C to 1 Si; Si to 2 Mo and 4 Si"}}, "at_the_top": {"bonds_to_the_slab_Å": {"C1–Si(s)": [2.4], "Si5–Si(s)": [2.46, 2.54, 2.57, 2.67], "Si5–Mo(s)": [2.83]}, "own_bonds_Å": {"C1–H2": 1.1, "C1–H3": 1.1, "C1–H4": 1.11, "C1–Si5": 2.12}, "bader_charge_e": -0.14, "bader_charges_e": {"C1": -0.58, "H2": 0.04, "H3": 0.04, "H4": 0.01, "Si5": 0.35}, "work_function_eV": {"clean": 4.58, "with_it": 4.25}, "d_band_centre_of_the_bonded_atoms_when_clean_eV": -0.28, "largest_move_of_a_slab_atom_Å": 0.64, "wavenumbers_cm-1": "176i 100 156 171 200 267 376 636 702 1193 1371 1375 2825 2957 3037", "structure_Å": "C1 0.00 0.00 2.21; H2 0.58 0.71 2.82; H3 -0.12 -0.96 2.73; H4 -1.01 0.45 2.14; Si5 1.52 -0.42 0.80; Si(s) -0.64 0.34 -0.08; Si(s) 2.06 -0.84 -1.78; Mo(s) 1.23 1.59 -1.17; Si(s) 0.42 -2.39 -0.44; Si(s) 3.55 0.64 -0.29"}}, "doubts": ["Some of these results are doubtful; see the notes after them."], "notes_on_the_results": {"doubts": ["SiCH3* moves distant atoms of the slab by up to 0.42 Å, so its energy may include a change of the face itself."]}, "run_times": ["a search for a fragment's poses with the learned potential PET-MAD (89 atoms): 188 s on 16 vCPUs (AMD EPYC).", "a search for a step's saddles with the learned potential PET-MAD (89 atoms): 2,115 s on 16 vCPUs (AMD EPYC).", "rev-vdW-DF2 search for a saddle and its ends in our DFT code, with the learned potential PET-MAD choosing the steps (89 atoms): 731 s on 16 vCPUs (AMD EPYC).", "rev-vdW-DF2 relaxation of a slab in our DFT code (84 atoms): 23 s on 16 vCPUs (AMD EPYC).", "rev-vdW-DF2 single point on a slab in our DFT code, with a search for lower electronic states, 3 runs (84 to 89 atoms): 16 to 203 s each on 16 vCPUs (AMD EPYC).", "r²SCAN+rVV10 single point on a slab in our DFT code, with a search for lower electronic states, 2 runs (84 to 89 atoms): 92 to 118 s each on 16 vCPUs (AMD EPYC).", "optB88-vdW single point on a slab in our DFT code, with a search for lower electronic states, 2 runs (84 to 89 atoms): 29 to 51 s each on 16 vCPUs (AMD EPYC).", "RPBE single point on a slab in our DFT code, with a search for lower electronic states, 2 runs (84 to 89 atoms): 40 to 41 s each on 16 vCPUs (AMD EPYC).", "searches for saddles and their ends with a learned potential, and not DFT (89 atoms): 31 s on one shared H100.", "rev-vdW-DF2 force constants of an adsorbate by finite differences in our DFT code (89 atoms): 472 s on 16 vCPUs (AMD EPYC)."]}